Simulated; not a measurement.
{"formula": "La5Ti5O17", "space_group": "Pnnm", "property": "magnetic moments under pressure", "method": {"name": "r²SCAN+U (U = 1.4 eV on Ti), from cells of slightly less and more volume with the shape and atoms relaxed, at 0 K", "program": "dft", "known_error": "In our tests of r²SCAN on three strongly magnetic metals, the net moment's fall with pressure was within 12% of the measured one in two of them, but three times too small in YFe₂, and in 29 crystals whose d ln m/d ln V was 1 or more, another meta-GGA found no magnetic order in half, and typically differed by a factor of two in the rest."}, "notes": ["The remaining notes are on the crystal's structure and ground state.", "The crystal's relaxation began in space group Pmn2_1 with 54 atoms in the primitive cell, and ended within 0.03 Å of the higher symmetry of space group Pnnm.", "Another structure of this formula, in space group P2_1/c, lies 7 meV per atom below the crystal.", "r²SCAN+U can choose the wrong magnetic order, or give one to a crystal that really has none."], "caution": "Some of these results are doubtful; see the notes after them.", "structure": {"cell": {"a": 5.519, "b": 31.308, "c": 3.958}, "sites": [["La", "2a", 0, 0, 0], ["La", "4g", 0.077, 0.2127, 0], ["La", "4g", 0.4844, 0.0926, 0], ["Ti", "2c", 0, 0.5, 0], ["Ti", "4g", 0.0393, 0.3222, 0], ["Ti", "4g", 0.4967, 0.5918, 0], ["O", "2d", 0, 0.5, 0.5], ["O", "4g", 0.0069, 0.9168, 0], ["O", "4g", 0.1802, 0.7242, 0], ["O", "4g", 0.1926, 0.3792, 0], ["O", "4g", 0.2068, 0.5511, 0], ["O", "4g", 0.2846, 0.6371, 0], ["O", "4g", 0.2943, 0.4656, 0], ["O", "4g", 0.3052, 0.2883, 0], ["O", "4g", 0.4953, 0.8282, 0]], "relaxed_in": "r²SCAN+U (U = 1.4 eV on Ti)", "starting_structure": "a calculated one from the Materials Project"}, "values": {"log_moment_slope_with_log_volume": null, "hydrostatic_bulk_modulus_GPa": 141}, "measured": ["Measured on La5Ti5O17 (monoclinic layered perovskite-related, n=5 member of AnBnO3n+2, P21/c): bulk modulus 142.2 GPa (295 K, high-pressure synchrotron powder x-ray diffraction)."], "ground_state": {"method": "r²SCAN+U", "program": "dft", "energy_above_hull_meV_per_atom": 9, "magnetic_order": "ferromagnetic", "kind_of_order_is_decided_in_this_method": false}, "notes_on_the_results": {"notes": ["Those differ slightly, which adds to the error of any difference between the runs, and can by itself fail a check.", "With 2% less and more volume (steps of 0.02 in ln V), and the shape and atoms relaxed, in the same magnetic order, the pressure changes by +2.99 and −2.67 GPa, which is a bulk modulus of 141 GPa. Each 1% of volume changes a by 0.30%, b by 0.54% and c by 0.16%.", "The moments are too weak for a slope, at 0.047 μB per atom. From the squeezed cell to the stretched one, the integral of the spin density's size is 0.046, 0.047 and 0.047 μB per atom.", "The remaining notes are on the crystal's structure and ground state.", "The magnetic order is undecided, since the lowest states are too close to rank with confidence.", "The ground state's Fermi level lies about 0.9 eV above a gap of about 2.6 eV, with 2 electrons between them for every 54 atoms.", "The crystal comes out as a metal with its U, which suits insulators: a U favours moments, and an order of charges or orbitals that would open a gap can be missed."]}, "run_times": {"this_property": ["r²SCAN+U relaxation in a fixed cell, 5 runs (54 atoms, 140 k-points, spin-polarised): from 17 min to 30 min (both of those: 6 steps) on 16 vCPUs (Intel Xeon), summing to 1.8 h.", "r²SCAN+U relaxation in a fixed cell (54 atoms, 140 k-points, spin-polarised, 10 steps): 2.5 h on 16 vCPUs (Intel Xeon).", "Together these used 68 vCPU-hours."]}}